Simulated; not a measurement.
{"formula": "PbPdSi(P2O7)2", "space_group": "P2_1/m", "property": "band gap", "method": {"name": "HSE06, without phonons or spin–orbit coupling, but for the values that name the coupling", "program": "dft", "known_error": "We have no test on such crystals, and in our tests on nine compounds of Pd, Pt or Ir without moments, none an oxide, fluoride or chloride, HSE06 missed the measured gap by 0.3 eV on average, either way."}, "notes": ["If this gap lies between the filled and the empty d levels of Pd, excitations within that shell can absorb light far below it.", "The change that spin–orbit coupling makes to the gap is from HSE06 made self-consistent with it.", "Coordinates of k are in the reciprocal axes of the conventional cell."], "structure": {"cell": {"a": 4.613, "b": 17.258, "c": 6.457, "beta": 102.1}, "sites": [["Pb", "2e", 0.1152, 0.25, 0.8623], ["Pd", "2e", 0.6236, 0.25, 0.3571], ["Si", "2a", 0, 0, 0], ["P", "4f", 0.1203, 0.1232, 0.3518], ["P", "4f", 0.432, 0.0861, 0.7774], ["O", "4f", 0.0655, 0.5683, 0.8059], ["O", "4f", 0.0677, 0.6702, 0.5247], ["O", "4f", 0.1578, 0.074, 0.872], ["O", "4f", 0.314, 0.1716, 0.236], ["O", "4f", 0.3271, 0.0718, 0.5268], ["O", "4f", 0.3442, 0.522, 0.159], ["O", "4f", 0.4652, 0.6685, 0.1859]], "relaxed_in": "r²SCAN", "starting_structure": "a calculated one from the Materials Project"}, "values": {"band_gap_eV": 4.01, "gap_type": "indirect", "valence_top_at": "zone-boundary point k = (0.5, 0, −0.5)", "conduction_bottom_at": "zone-boundary point k = (0, 0, 0.5)", "least_direct_gap_eV": 4.21, "least_direct_gap_at": "zone-boundary point k = (0.5, 0, −0.5)", "band_gap_with_spin_orbit_eV": 4.0, "least_direct_gap_with_spin_orbit_eV": 4.2}, "ground_state": {"method": "r²SCAN", "program": "dft", "energy_above_hull_meV_per_atom": 0, "band_gap_eV": 2.3, "band_gap_with_spin_orbit_eV": 2.28, "magnetic_order": "none"}, "run_times": {"this_property": ["HSE06 single point with band energies (42 atoms, 20 k-points, bands at 7 k-points): 38 s on 32 vCPUs (AMD EPYC).", "HSE06 single point with band energies (42 atoms, 10 k-points, bands at 1 k-point): 25 s on 16 vCPUs (AMD EPYC).", "HSE06+SOC single point with band energies (42 atoms, 10 k-points, bands at 1 k-point): 1.9 min on 32 vCPUs (AMD EPYC).", "Together these used 87 vCPU-minutes."]}}